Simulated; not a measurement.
{"formula": "ScFeRhSi2", "space_group": "I-4m2", "property": "altermagnetism and spin splitting", "method": {"name": "r²SCAN", "program": "dft", "known_error": "Its classing of a given order agreed with a second analysis for all 137 antiferromagnets in our tests, so it is as sure as the calculated order and structure."}, "notes": ["In the calculated order, spins are opposed in half of the Fe–Fe pairs at 3.93 Å and in half at 5.53 Å. The real crystal's pattern can be another.", "The remaining notes are on the crystal's structure and ground state.", "r²SCAN puts the magnetic metals Cr, Fe and Co too low in energy beside many of their compounds, so one that has been made can seem unstable, most of all where that element is among its competing phases.", "r²SCAN can give a metal moments that are too large, or that the real one lacks, and can choose the wrong order."], "caution": "The crystal's structure or ground state is in some doubt; see the notes after the results.", "values": {"is_altermagnet": false, "largest_spin_moment_within_a_sphere_μB": 1.42}, "structure": {"cell": {"a": 3.93, "c": 9.568}, "sites": [["Sc", "2a", 0, 0, 0], ["Fe", "2c", 0, 0.5, 0.25], ["Rh", "2d", 0, 0.5, 0.75], ["Si", "4e", 0, 0, 0.3764]], "relaxed_in": "r²SCAN", "starting_structure": "a calculated one from the Alexandria database"}, "ground_state": {"method": "r²SCAN", "program": "dft", "energy_above_hull_meV_per_atom": 64, "magnetic_order": "antiferromagnetic"}, "notes_on_the_results": {"notes": ["It isn't an altermagnet, since a translation takes one spin's atoms to the other's, which makes the two spins' bands the same at every k-point. None of the orders that were searched is one.", "The remaining notes are on the crystal's structure and ground state.", "In its magnetic order, a distortion strains the crystal by up to 0.2% and shifts atoms by up to 0.02 Å, which is averaged out in the structure that is given."]}}